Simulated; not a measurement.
{"formula": "GaSe0.75S0.25", "space_group": "P6_3/mmc", "property": "random alloy", "of": {"alloy": "GaSe1-xSx", "x": 0.25}, "method": {"name": "r²SCAN+rVV10 on a special quasirandom cell of 96 atoms, at 0 K and without the entropy of mixing; the gap is HSE06's without spin–orbit coupling, self-consistent on one k-point, plus what a dense mesh adds in the end members, and with degenerate band edges averaged", "program": "The DFT code, and icet 4.0 for the arrangement", "known_error": "In our tests on 150 semiconductors to which it gave 1 to 4 eV, HSE06 missed the measured gap by 0.3 eV on average, and was up to about 1 eV too narrow in ionic ones; in 15 alloys, mostly of tetrahedral semiconductors, its bowing was 0.2 eV off on average."}, "notes": ["The gap with spin–orbit coupling is HSE06's, less the 0.02 eV that the coupling takes from the end members' gaps in r²SCAN+rVV10, in proportion.", "The distances are means over each shared site's 3 nearest atoms.", "The formation energy is relative to α-Ga, trigonal Se and orthorhombic S₈."], "caution": "Some of these results are doubtful; see the notes after them.", "values": {"band_gap_eV": 2.06, "band_gap_with_spin_orbit_eV": 2.04, "gap_type": null, "valence_top_at": "Γ", "conduction_bottom_at": "M", "least_direct_gap_eV": 2.1, "gaps_to_the_conduction_edge_at_other_points_eV": {"K": 2.25}, "bowing_at_this_x_eV": -0.04, "end_members_gaps_in_this_structure_eV": {"GaSe": 1.88, "GaS": 2.33}, "mixing_energy_meV_per_atom": 3.5, "interaction_parameter_eV_per_shared_site": 0.038, "formation_energy_eV_per_atom": -0.697, "density_g_per_cm3": 4.75, "volume_Å3_per_atom": 23.92, "volume_above_vegards_law_percent": 0.4, "mean_nearest_neighbour_distances_Å": {"Ga–Se": 2.45, "Ga–S": 2.34}}, "structure": {"cell": {"a": 3.709, "c": 16.056}, "sites": [["Ga", "4f", "1/3", "2/3", 0.1742], [{"Se": 0.75, "S": 0.25}, "4f", "1/3", "2/3", 0.6034]], "relaxed_in": "r²SCAN+rVV10", "starting_structure": "one between the relaxed GaSe and GaS, both begun in the structure of GaSe, which is a measured one from the Crystallography Open Database"}, "ground_state": {"method": "r²SCAN+rVV10", "program": "dft", "energy_above_hull_meV_per_atom": 4}, "notes_on_the_results": {"notes": ["The direct and indirect gaps are too close to tell which is the smaller.", "The bowing is of the gap from Γ to M, which is 1.96 eV in GaSe and 2.33 in GaS.", "The structure is the supercell's average, in GaSe's symmetry, and the atoms lie up to 0.13 Å from its sites. A learned potential took the relaxation's first steps, and DFT finished it."]}, "run_times": {"this_property": ["r²SCAN+rVV10 single point (8 atoms, 72 k-points, spin-polarised): 16 s on 4 vCPUs (Intel Xeon Platinum 8259CL).", "r²SCAN+rVV10 relaxation, 2 runs (8 atoms): 11 s (72 k-points, 7 steps) and 13 s (300 k-points, 5 steps) on 4 vCPUs.", "r²SCAN+rVV10 single point with band energies, 2 runs (8 atoms, 72 k-points): 7 s (bands at 8 k-points) and 14 s (bands at 56 k-points) on 4 vCPUs (Intel Xeon).", "The learned potential PET-MAD, first guess at the structure, which DFT may not use (8 atoms): 9 s on 4 vCPUs (AMD EPYC).", "r²SCAN+rVV10 single point, 3 runs (8 atoms): from 9 s (98 k-points, spin-polarised) to 15 s (96 k-points) on 4 vCPUs (AMD EPYC), summing to 34 s.", "r²SCAN+rVV10 relaxation (8 atoms, 98 k-points, 7 steps): 11 s on 4 vCPUs (AMD EPYC).", "r²SCAN+rVV10 relaxation, 2 runs: 6 s (8 atoms, 363 k-points, 5 steps) and 6.8 min (96 atoms, 2×2×2 k-mesh, 8 steps) on 16 vCPUs.", "r²SCAN+rVV10 single point with band energies, 4 runs (8 atoms): from 4 s (98 k-points, bands at 8 k-points) to 9 s (98 k-points, bands at 53 k-points) on 4 vCPUs (AMD EPYC), summing to 25 s.", "r²SCAN+rVV10 single point with band energies (96 atoms, 1 k-point, bands at 4 k-points): 41 s on 16 vCPUs (AMD EPYC).", "The learned potential PET-MAD, relaxations of the shaken end members, with the choice of their supercell (96 atoms): 52 s on 4 vCPUs (AMD EPYC).", "HSE06 single point with band energies, 4 runs (8 atoms, bands at 3 k-points): from 17 s to 31 s (both of those: 98 k-points) on 16 vCPUs (AMD EPYC), summing to 90 s.", "icet and the learned potential PET-MAD, search for a special quasirandom structure, and its relaxation to start DFT from (96 atoms): 47 s on 4 vCPUs (AMD EPYC).", "r²SCAN+rVV10+SOC single point with band energies, 2 runs (8 atoms, 12 k-points, bands at 3 k-points): 5 to 8 s each on 4 vCPUs (AMD EPYC).", "HSE06 single point with unfolded bands (96 atoms, 1 k-point, bands at 3 k-points): 35 min on 32 vCPUs (AMD EPYC).", "Together these used 21 vCPU-hours.", "Its runs, timed or not, include those on its pure end members."]}}